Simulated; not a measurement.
{"formula": "Ca2Sb2O7", "space_group": "Fd-3m", "property": "dielectric response", "method": {"name": "r²SCAN perturbation theory, at 0 K", "program": "dft", "known_error": "In our tests against measurements, in r²SCAN, electronic permittivities of main-group and closed-shell compounds were typically 4% too high (65 crystals), and static ones under 20 were 4% off (85, mostly measured at room temperature)."}, "notes": ["In our tests on crystals that have gaps under 1.5 eV and no Pb or Bi, the electronic permittivity was up to 40% off.", "The indices and the reflectance, at normal incidence, hold well below the gap and above the vibrations, and the polarisability is by Clausius and Mossotti's relation.", "Tensors have x along a and y in the plane of a and b, and a Born tensor is that of the atom at its site's listed position, with a row for each direction of the field. An element's sites are numbered in the structure's order.", "The listed frequencies are harmonic, at Γ and transverse, with each degenerate set given once. Stability away from Γ wasn't calculated.", "The values leave out spin–orbit coupling."], "caution": "Some of these results are doubtful; see the notes after them.", "values": {"static_permittivity": 11.9, "electronic_permittivity": 3.92, "ionic_permittivity": 7.95, "refractive_index": 1.98, "principal_refractive_indices": [1.979, 1.979, 1.979], "birefringence": 0.0, "reflectance_below_the_gap": 0.108, "electronic_polarisability_Å3_per_formula_unit": 16.3, "static_permittivity_tensor": [[11.9, 0, 0], [0, 11.9, 0], [0, 0, 11.9]], "electronic_permittivity_tensor": [[3.92, 0, 0], [0, 3.92, 0], [0, 0, 3.92]], "born_charges_e": [{"site": "Ca", "mean": 2.45, "tensor": [[2.45, 0.14, 0.14], [0.14, 2.45, 0.14], [0.14, 0.14, 2.45]]}, {"site": "Sb", "mean": 5.0, "tensor": [[5.0, 0.26, 0.26], [0.26, 5.0, 0.26], [0.26, 0.26, 5.0]]}, {"site": "O1", "mean": -2.39}, {"site": "O2", "mean": -2.08, "tensor": [[-1.73, 0, 0], [0, -2.26, -0.82], [0, -0.82, -2.26]]}], "infrared_active_frequencies_cm-1": [140, 207, 239, 361, 375, 450, 684], "permittivity_that_each_adds": [0.03, 0.72, 3.63, 0.44, 1.71, 0.67, 0.76], "other_optical_frequencies_cm-1": [142, 148, 168, 230, 236, 278, 309, 341, 375, 376, 398, 474, 486, 489, 507, 595, 744, 810], "highest_polar_longitudinal_frequency_cm-1": 780}, "structure": {"origin_choice": 2, "cell": {"a": 10.344}, "sites": [["Ca", "16c", 0, 0, 0], ["Sb", "16d", 0.5, 0.5, 0.5], ["O", "8a", 0.125, 0.125, 0.125], ["O", "48f", 0.4271, 0.125, 0.125]], "relaxed_in": "r²SCAN", "starting_structure": "a calculated one from the Materials Project"}, "ground_state": {"method": "r²SCAN", "program": "dft", "energy_above_hull_meV_per_atom": 27, "magnetic_order": "none"}, "notes_on_the_results": {"notes": ["The k-mesh may be coarse for the vibrations. It wasn't refined further, since a small error in their forces would change the static permittivity by under 4%.", "The least direct gap is only 0.56 eV in r²SCAN, whose gaps are usually too narrow, so the electronic permittivity and the figures that follow from it may be too large. In our tests r²SCAN's ε∞ was 7% above measurement in GaAs, but 29% in Cu₂O, whose band edge has d states.", "Of the 7.95 that the ions add to the mean permittivity, 3.63 comes from the vibration at 239 cm⁻¹ (kinetic energy 45% Sb, 38% O and 16% Ca), 1.71 from that at 375 cm⁻¹ (77% O and 22% Ca) and 0.76 from that at 684 cm⁻¹ (94% O). The lowest vibration that adds 0.1 or more is at 207 cm⁻¹ (71% Ca, 17% Sb and 11% O), and adds 0.72. The polar vibrations' mean frequency, weighted by what each adds and taken over inverse squares, is 281 cm⁻¹.", "The lowest optical vibration's kinetic energy is 56% Ca, 29% Sb and 15% O, and the highest one's 100% O.", "The structure's symmetry forbids piezoelectricity.", "The remaining notes are on the crystal's structure and ground state.", "The crystal lies 27 meV per atom above another structure of this formula, one from the Materials Project in space group Imma.", "At its size, the gap in r²SCAN is typically 20 to 40% too narrow, by our tests, and can be under half the real one."]}, "run_times": {"this_property": ["r²SCAN DFPT Γ-point phonons, permittivity and Born charges with their ground state (22 atoms, 5×5×5 k-mesh, 7×7×7 k-mesh for the density and further k-points of its own for the field's response): 2.2 min on 16 vCPUs (AMD EPYC)."]}}